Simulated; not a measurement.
{"formula": "AgF3", "space_group": "Im-3", "property": "refractive index and optical absorption", "method": {"name": "r²SCAN by independent particles, moved to HSE06's gap, without excitons, local fields, phonons or spin–orbit coupling", "program": "dft", "known_error": "We have no test on magnets, and in our tests on 54 other crystals with direct gaps over 1.2 eV, it missed the refractive index measured below the gap by 3% on average."}, "notes": ["The onsets share the error of HSE06's gap. We have no test on such magnets, and in our tests on 44 magnetic insulators of 3d metals HSE06 missed the measured gap by 0.7 eV on average.", "The remaining notes are on the crystal's structure and ground state.", "r²SCAN can choose the wrong magnetic order, or give one to a crystal that really has none."], "caution": "Some of these results are doubtful; see the notes after them.", "structure": {"cell": {"a": 7.97}, "sites": [["Ag", "8c", 0.25, 0.25, 0.25], ["F", "24g", 0, 0.2086, 0.2859]], "relaxed_in": "r²SCAN", "starting_structure": "a calculated one from the Open Quantum Materials Database"}, "values": {"refractive_index_at_long_wavelengths": 3.2, "electronic_permittivity": 10.2, "refractive_index_at_589_nm": 5.39, "abbe_number": null, "onset_of_direct_absorption_at_1_per_μm_eV": 2.32, "onset_above_band_gap_eV": 0.31, "onset_of_direct_absorption_at_10_per_μm_eV": 2.32, "direct_absorption_at_589_nm_per_μm": 0, "efficiency_of_an_ideal_solar_cell_0.5_μm_thick_by_direct_absorption_percent": 13.4}, "ground_state": {"method": "r²SCAN", "program": "dft", "energy_above_hull_meV_per_atom": 0, "magnetic_order": "antiferromagnetic"}, "notes_on_the_results": {"notes": ["Every transition is moved up by 1.55 eV, which makes the least direct gap 2.32 eV, as in HSE06. The band gap in HSE06 is 2.01 eV, and without phonons nothing is absorbed between the two.", "The transition across r²SCAN's least direct gap is allowed: its Kane energy 2|p|²/m is 2.15 eV, as a mean over polarisations. Several states lie at each end, and the Kane energy is summed over those at one end. Another strong transition lies only 0.07 eV higher, and isn't counted.", "Up to 9 eV, the mean ε₂, smoothed by 0.1 eV, has peaks of 64 at 2.4 eV, 5.6 at 4.0 eV and 1.0 at 6.2 eV.", "The index doesn't rise from 656 nm to 486, where it is 4.48 and 3.09, so it has no Abbe number.", "Sunlight (AM1.5G) offers 14.4 mA/cm² above the band gap of 2.01 eV, of which a film 500 nm thick on a mirror, with no reflection at its front, absorbs 8.6 by direct transitions. With only the radiative loss of a perfect absorber with that gap, a film's efficiency would be 13.4%. With so indirect a gap a real film also absorbs with a phonon's help, as silicon does, and could be far more efficient. That is as uncertain as the absorption near the edge.", "The shift exceeds the gap that it corrects, so the strength of the absorption near the edge is uncertain. Where that absorption is strong, the index is uncertain too, even at long wavelengths. In a magnet one shift for all transitions is crude, and those within an ion's own shell, which colour many such crystals, are missing.", "The remaining notes are on the crystal's structure and ground state.", "Without a U, the gap in r²SCAN of a compound with moments on an open d shell can be several times too narrow."]}, "run_times": {"this_property": ["HSE06 single point with band energies (32 atoms, 3×3×3 k-mesh, bands at 4 k-points, spin-polarised): 51 s on 32 vCPUs (AMD EPYC).", "r²SCAN single point with independent-particle optics (32 atoms, 6×6×6 k-mesh, 264 bands, k·p interpolation between the k-points, spin-polarised): 96 s on 16 vCPUs (AMD EPYC).", "r²SCAN single point with independent-particle optics (32 atoms, 6×6×6 k-mesh, 1 k-point for the optics, 42 empty bands, spin-polarised): 43 s on 16 vCPUs (AMD EPYC).", "Together these used 64 vCPU-minutes."]}}